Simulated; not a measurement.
{"formula": "VMn3Ir4", "space_group": "Pmmm", "property": "magnetic ground state among collinear orders", "method": {"name": "r²SCAN", "program": "dft", "known_error": "On metals of V to Ni other than oxides and halides in our tests, it told rightly whether a magnet has a net moment or is an antiferromagnet in 82 of 96, made strong magnets' net moments 14% too large on average, and gave moments to 13 of 22 that have no magnetic order. Its competing phases and elements may have used any of our builds. Put on one zero, their energies agreed within 0.13 meV per atom in nine of ten, but about one magnetic run in fifty ended in another state."}, "notes": ["The moments are spins alone, and a site's is that within a sphere whose radius is about 0.4 of its atom's shortest bond.", "A label such as Mn1 counts that element's sites, in the structure's order.", "The values with spin–orbit coupling rest on a further run, with no atom moved and the spins started along c. All the others leave it out.", "Plain r²SCAN's moments in the antiferromagnetic metals that we tested were about right where the measured ones are large, but 1 to 2 μB too high where those are about 2 μB or less. Plain r²SCAN also gives moments, small or large, to many metals that have no magnetic order.", "r²SCAN's large moments on Mn made several metals' volumes over 5% too large in our tests."], "caution": "Some of these results are doubtful; see the notes after them.", "values": {"magnetic_order": "antiferromagnetic", "kind_of_order_is_decided_in_this_method": true, "net_moment_μB_per_formula_unit": 0.0, "site_moments_μB": {"Mn1": [3.6, -3.6], "Mn2": [3.44, -3.44], "Ir2": [0.03, -0.03]}, "with_spin_orbit": {"sizes_of_spin_moments_μB": {"Mn": {"from": 3.43, "to": 3.58}}}, "without_it_on_the_same_k_points": {"sizes_of_spin_moments_μB": {"Mn": {"from": 3.44, "to": 3.6}}}, "list_of_orders": [{"order": "the ground state's order (spins opposed in all of the Mn1–Mn2 pairs at 2.84 Å, all of the Mn2–Mn2 pairs at 3.90 Å and none at 4.05 Å)", "energy_meV_per_magnetic_atom": -210}, {"order": "spins opposed in all of the Mn1–Mn2 pairs at 2.84 Å, none of the Mn2–Mn2 pairs at 3.90 Å and none at 4.05 Å", "energy_meV_per_magnetic_atom": -190}, {"order": "spins opposed in half of the Mn1–Mn2 pairs at 2.84 Å, none of the Mn2–Mn2 pairs at 3.90 Å and none at 4.05 Å", "energy_meV_per_magnetic_atom": -142}, {"order": "parallel spins on Mn1 and Mn2 with V opposed", "energy_meV_per_magnetic_atom": 0}]}, "structure": {"cell": {"a": 3.548, "b": 3.925, "c": 7.852}, "sites": [["V", "1a", 0, 0, 0], ["Mn", "1c", 0, 0, 0.5], ["Mn", "2r", 0, 0.5, 0.2549], ["Ir", "1f", 0.5, 0.5, 0], ["Ir", "1h", 0.5, 0.5, 0.5], ["Ir", "2s", 0.5, 0, 0.2452]], "relaxed_in": "r²SCAN", "starting_structure": "a calculated one from the Alexandria database"}, "ground_state": {"method": "r²SCAN", "program": "dft", "energy_above_hull_meV_per_atom": 12}, "notes_on_the_results": {"notes": ["By their coarse meshes of k-points, the list's energies can be several meV off.", "Spins are opposed in all of the Mn1–Mn2 pairs at 2.75 Å and in none of the Mn1–Mn1 pairs at 3.55 Å. The spins form alternating (001) layers, 1.9 to 4.0 Å apart.", "This is the lowest state found from 18 collinear starts. The list's distances and energies, per Mn, are from rougher runs with fewer k-points, on the structure relaxed from parallel spins. With the two compared states relaxed and with the full k-points, this state lies 243 meV per Mn below the state whose large Mn spins are parallel. The list leaves out further states, from −137 up."]}}